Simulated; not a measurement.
{"property": "how strain changes a point defect's energies", "host": "zinc-blende CdTe", "formula": "CdTe", "defect": "Ag on a site of Cd paired with In on a site of Cd", "symbol": "Ag_Cd–In_Cd", "method": "Plane-wave PAW DFT, in a supercell of 256 sites with one k-point away from Γ, Gaussian smearing of 0.01 eV and no symmetry, at 0 K and without vibrations, dispersion or spin–orbit coupling. Each charge starts from its own lowest site, structure and spin, which a search of many sites, rebonded shapes and random moves had found in r²SCAN and HSE06, without strain and with an older build. HSE06 relaxed the atoms to 0.005 eV/Å without strain, and to 0.01 at each strain of the series. DD-r²SCAN and r²SCAN each moved the atoms again, without strain. Each method has its own lattice and elastic constants, and its cutoff's middle is 390 eV in HSE06, 450 eV in DD-r²SCAN and 450 eV in r²SCAN. DD-r²SCAN is a dielectric-dependent global hybrid on r²SCAN, whose 13.3% of exact exchange is the inverse of r²SCAN's optical permittivity. Each relaxed cell was searched for lower electronic states. A strained one starts from the unstrained structure and magnetic order, so another form may come lower under strain. Dipoles come from the stress less the perfect supercell's, averaged over the defect's own symmetry.", "known_error": "Against measurements, and as a share of their mean size, HSE06 missed the volumes of 12 dopants in Si, Ge, GaAs and diamond by 20% on average, the pressure shifts of 16 levels in Si, Ge, GaAs and InP by 19%, and the traceless dipoles of 6 defects in Si and diamond by 26%, with every clear sign right. Most of those levels' shifts are largely the band's own. No other host was checked, and so no oxide or nitride.", "definitions": "Strain and stress are positive in tension. The conventional cell's a lies along x and its b in the plane of x and y, and tensors are listed as xx, yy, zz, yz, xz and xy. The elastic dipole is minus the formation energy's slope in the strain, with the atoms' chemical potentials fixed. The relaxation volume is that energy's slope in the pressure, where 1 Å³ is 6.24 meV/GPa. It's the crystal's change of volume at a fixed number of sites. An atom's listed neighbours are only its nearest, and may leave out bonds that are over about a tenth longer. Under biaxial strain the crystal is a film on the named plane with a free face, and under uniaxial stress a bar along the named direction with free sides, both by linear elasticity. Slopes are for the printed orientation under each equivalent plane or direction. The series takes at each sign the one that lowers the energy most, as if the defect could turn.", "notes": [], "host_crystal": {"space_group": "F-43m", "a_b_c_Å": {"HSE06": [6.564, 6.564, 6.564], "DD-r²SCAN": [6.542, 6.542, 6.542], "r²SCAN": [6.557, 6.557, 6.557]}, "volume_per_atom_Å3": {"HSE06": 35.35, "DD-r²SCAN": 34.99, "r²SCAN": 35.25}, "bulk_modulus_GPa": {"HSE06": 40, "DD-r²SCAN": 42, "r²SCAN": 40}, "elastic_constants_in_HSE06_GPa": {"C11": 52, "C12": 33, "C44": 20}, "band_gap_eV": {"HSE06": 1.5, "DD-r²SCAN": 1.83, "r²SCAN": 1.17}, "gap_under_pressure_meV_per_GPa": {"HSE06": 86.0, "DD-r²SCAN": 83.7, "r²SCAN": 79.7}}, "states": [{"charge": 0, "net_spin_μB": 0, "structure_in_HSE06": {"point_group_within_0.04_Å": "m", "in_words": "One In has 4 Te at 2.79 to 2.83 Å, and lies on a site of Cd, which in the perfect crystal has 4 neighbours at a mean 2.84 Å. One Ag has 4 Te at 2.79 to 2.84 Å, and lies on a site of Cd, which in the perfect crystal has 4 neighbours at a mean 2.84 Å.", "nearest_atoms_Å": ["Ag -0.03 -1.64 1.64", "In 0.03 1.64 -1.64", "Te -1.62 -3.26 0.01", "Te 1.60 0.01 -0.01", "Te 1.61 -3.23 3.23", "Te -1.62 -0.01 3.26", "Te 1.62 3.29 -3.29", "Te -1.64 3.27 -0.02", "Te -1.64 0.03 -3.27"]}, "Bader_charges_and_volumes_in_HSE06": "In +0.88 e and 25.1 Å³; Ag +0.15 e and 26.2 Å³; the perfect host's Cd +0.63 e and 24.9 Å³; the perfect host's Te -0.63 e and 45.7 Å³", "elastic_dipole_eV": {"HSE06": [-0.7, -0.7, -0.7, 0.0, 0.0, 0.0], "DD-r²SCAN": [-0.8, -0.7, -0.7, 0.0, 0.0, 0.0], "r²SCAN": [-0.8, -0.8, -0.8, 0.0, 0.0, 0.0]}, "relaxation_volume_Å3": {"HSE06": -2.8, "DD-r²SCAN": -2.9, "r²SCAN": -3.1}, "slopes_of_the_formation_energy": {"meV_per_%_of_biaxial_strain": {"(0 0 1), (0 1 0)": {"HSE06": 5, "DD-r²SCAN": 6, "r²SCAN": 6}, "(1 0 0)": {"HSE06": 4, "DD-r²SCAN": 4, "r²SCAN": 4}}, "meV_per_%_of_strain_under_uniaxial_stress": {"[1 1 0], [1 -1 0], [1 0 -1], [0 1 1], [0 1 -1], [1 0 1]": {"HSE06": 2, "DD-r²SCAN": 3, "r²SCAN": 3}}}}], "agreement_of_the_methods": "Each of the defect's volumes and slopes has 3 methods. Of the 1 that aren't close to zero, they agree on every sign, and their range is a median 11% of the largest size.", "series_in_HSE06": {"hydrostatic_pressure": {"volume_change_%": [-1.5, 0.0, 1.5], "pressure_GPa": [0.61, 0.0, -0.57], "band_gap_eV": [1.552, 1.501, 1.45], "charge_0": {"change_in_formation_energy_meV": [-11, 0, 10], "mean_distance_from_In_to_its_4_nearest_Te_Å": [2.812, 2.823, 2.834], "mean_distance_from_Ag_to_its_4_nearest_Te_Å": [2.789, 2.806, 2.824]}}, "biaxial_strain_on_(0 0 1)_unless_another_is_named": {"strain_%": [-2.0, -1.0, 0.0, 1.0, 2.0], "stress_GPa": [-0.88, -0.43, 0.0, 0.41, 0.79], "volume_change_per_unit_strain": 0.7, "band_gap_eV": [1.487, 1.497, 1.501, 1.427, 1.356], "charge_0": {"plane": ["(0 0 1)", "(0 0 1)", null, "(1 0 0)", "(1 0 0)"], "change_in_formation_energy_meV": [-13, -6, 0, 3, 5], "mean_distance_from_In_to_its_4_nearest_Te_Å": [2.812, 2.817, 2.823, 2.828, 2.833], "mean_distance_from_Ag_to_its_4_nearest_Te_Å": [2.792, 2.799, 2.806, 2.815, 2.825]}}, "uniaxial_stress_along_[1 1 0]_unless_another_is_named": {"strain_%": [-1.0, 0.0, 1.0], "stress_GPa": [-0.42, 0.0, 0.41], "volume_change_per_unit_strain": 0.35, "band_gap_eV": [1.472, 1.501, 1.464], "charge_0": {"direction": ["[1 1 0]", null, "[0 1 1]"], "change_in_formation_energy_meV": [-3, 0, 2], "mean_distance_from_In_to_its_4_nearest_Te_Å": [2.82, 2.823, 2.826], "mean_distance_from_Ag_to_its_4_nearest_Te_Å": [2.802, 2.806, 2.81]}}}, "run_times": ["HSE06 relaxation and search for lower states of the perfect supercell, in the DFT code (256 atoms): 171 s on one H100.", "HSE06 relaxation and search for lower states, in the DFT code (256 atoms): 183 s on one H100.", "HSE06 relaxations and searches for lower states under strain of the perfect supercell, in the DFT code, 5 runs (256 atoms): 313 to 651 s each on one H100.", "HSE06 relaxations and searches for lower states under strain, in the DFT code (256 atoms): 1,332 s on one H100.", "DD-r²SCAN relaxation and search for lower states of the perfect supercell, in the DFT code (256 atoms): 246 s on one H100.", "DD-r²SCAN relaxation and search for lower states, in the DFT code (256 atoms): 275 s on one H100.", "r²SCAN relaxation and search for lower states of the perfect supercell, in the DFT code (256 atoms): 874 s on 32 vCPUs (Intel Xeon).", "r²SCAN relaxation and search for lower states, in the DFT code (256 atoms): 1,079 s on 32 vCPUs (AMD EPYC 9755)."]}